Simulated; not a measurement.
{"formula": "PbTeO3", "space_group": "P4_1", "property": "effective masses", "method": {"name": "r²SCAN without spin–orbit coupling or phonons, as the bare bands' conductivity masses, averaged over each edge's carriers at 300 K", "program": "The DFT code and BoltzTraP2 26.3.1", "known_error": "Without spin–orbit coupling, masses in compounds of Tl, Pb, Bi, Po or At can be far off, and in our tests on two lead chalcogenides were about four times the measured ones or more."}, "notes": ["A carrier's mass is the harmonic mean over directions.", "The distance to the next band is the least at one k-point, among the states within 0.1 eV of the edge.", "Spin–orbit coupling on its heavy atoms can change the masses markedly.", "Coordinates of k are in the reciprocal axes of the conventional cell.", "The remaining notes are on the crystal's structure and ground state.", "The gap in r²SCAN is typically 20 to 30% too narrow, by our tests.", "With spin–orbit coupling a gap in r²SCAN is usually too narrow, so it needn't be nearer the real one than the gap without."], "values": {"electron_mass_mₑ": 0.87, "electron_masses_by_direction_mₑ": {"in the ab plane": 0.8, "along c": 1.1}, "electron_density_of_states_mass_mₑ": 0.88, "effective_density_of_conduction_states_at_300_K_per_cm3": 2.1e+19, "conduction_bottom_at": "M", "distance_to_the_next_conduction_band_eV": 0.06, "hole_mass_mₑ": 2.4, "hole_masses_by_direction_mₑ": {"in the ab plane": 1.9, "along c": 5.6}, "hole_density_of_states_mass_mₑ": 6.3, "effective_density_of_valence_states_at_300_K_per_cm3": 3.9e+20, "valence_top_at": "near k = (0.36, 0.06, 0)", "distance_to_the_next_valence_band_eV": 0.0}, "structure": {"cell": {"a": 5.363, "c": 11.998}, "sites": [["Pb", "4a", 0.2442, 0.2441, 0], ["Te", "4a", 0.2497, 0.2562, 0.4913], ["O", "4a", 0.018, 0.6143, 0.3387], ["O", "4a", 0.0634, 0.8801, 0.9521], ["O", "4a", 0.1215, 0.4773, 0.5976]], "relaxed_in": "r²SCAN", "starting_structure": "a calculated one from the Materials Project"}, "ground_state": {"method": "r²SCAN", "program": "dft", "energy_above_hull_meV_per_atom": 0, "magnetic_order": "none"}, "run_times": {"this_property": ["r²SCAN single point with band energies, 5 runs (20 atoms, 36 k-points): from 13 s (bands at 31 k-points) to 70 s (bands at 320 k-points) on 16 vCPUs (AMD EPYC), summing to 3.5 min.", "r²SCAN single point with band energies, 2 runs (20 atoms, 36 k-points): 14 s (bands at 1 k-point) and 21 s (bands at 9 k-points) on 4 vCPUs (AMD EPYC).", "BoltzTraP2, band interpolation and Boltzmann transport (20 atoms, 9 bands, 457 irreducible k-points): 11 s on 4 vCPUs (AMD EPYC).", "Together these used 59 vCPU-minutes."]}}